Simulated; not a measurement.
{"formula": "GaAlS3", "space_group": "Cc", "property": "surface energy and band edges", "of": {"face": "(0 1 0)", "termination": "GaAlS3, with GaAlS3 at 2.14 Å beneath it as cut"}, "method": {"name": "r²SCAN on a slab, with HSE06 for the band edges that are marked so", "program": "dft", "known_error": "In our tests on ten faces, ionisation energies were on average 0.4 eV off in HSE06 and 0.8 in r²SCAN, and up to 1.1 and 1.7 too low (MgO), and seven faces' affinities 0.3 and 0.4 eV off on average, and up to 0.9 and 1.2; the surface energy is untested."}, "notes": ["The cut breaks 5.9 Al–S (2.18 to 2.29 Å) and 5.9 Ga–S (2.32 to 2.33 Å) bonds per nm², for the two new faces together.", "The slab is bare and stoichiometric. A learned potential (PET-OMat) chose its cut and starting positions, from which r²SCAN relaxed it, with its middle held. A reconstruction may have been missed.", "The remaining notes are on the crystal's structure and ground state.", "The gap in r²SCAN is typically 20 to 30% too narrow, by our tests."], "caution": "Some of these results are doubtful; see the notes after them.", "values": {"surface_energy_J_per_m2": 0.49, "ionisation_energy_eV": 6.42, "electron_affinity_eV": 3.66, "ionisation_energy_hse06_eV": 6.85, "electron_affinity_hse06_eV": 3.49, "gap_at_face_eV": 2.76, "tensile_surface_stress_averaged_over_directions_N_per_m": -0.2, "outer_atoms_move_out_from_slab_middle_A": {"Ga": -0.21, "S": {"least": -0.03, "greatest": 1.08}, "Al": -0.3}}, "structure": {"cell": {"a": 11.277, "b": 6.476, "c": 7.04, "beta": 121.31}, "sites": [["Ga", "4a", 0, 0.0996, 0], ["Al", "4a", 0.1583, 0.4325, 0.4885], ["S", "4a", 0.127, 0.09, 0.3844], ["S", "4a", 0.2933, 0.4208, 0.8701], ["S", "4a", 0.4588, 0.0887, 0.3562]], "relaxed_in": "r²SCAN", "starting_structure": "a calculated one, made by putting other elements into a structure from the Materials Project or the Crystallography Open Database and relaxing it with the learned potential PET-OMat", "slab": {"atoms": 60, "thickness_A": 19.4, "surface_cell": {"a": 7.04, "b": 9.71, "gamma": 97.0}}}, "ground_state": {"method": "r²SCAN", "program": "dft", "energy_above_hull_meV_per_atom": 10, "magnetic_order": "none"}, "notes_on_the_results": {"notes": ["Relaxing forms new Al–S bonds of 2.15 Å in place of severed ones.", "It moves S atoms by up to 2.8 Å, so the values are of a face that has rearranged, and may no longer end as it was cut.", "Another cut of this face gives 0.58 J/m².", "The remaining notes are on the crystal's structure and ground state.", "The crystal lies 10 meV per atom above another structure of this formula, one built by analogy with a form of GaCrSe₃, in space group Pnma."]}, "run_times": {"this_property": ["The learned potential PET-OMat, first guess at the structure, which DFT may not use (10 atoms): 11 s on 4 vCPUs (AMD EPYC).", "The learned potential PET-OMat, screening and relaxations of candidate slabs, 4 runs (at most 128 atoms): from 75 s (1 face) to 6.6 min (14 faces) on 16 vCPUs, summing to 11 min.", "r²SCAN single point, 16 runs: from 20 s (30 atoms, 12 k-points, cell with vacuum) to 5.3 min (80 atoms, 40 k-points, cell with vacuum) on 16 vCPUs, summing to 18 min.", "r²SCAN single point, 6 runs: from 8 s (10 atoms, 72 k-points) to 51 s (40 atoms, 4 k-points, cell with vacuum) on 4 vCPUs, summing to 2.5 min.", "r²SCAN relaxation in a fixed cell, 7 runs (cell with vacuum): from 18 s (30 atoms, 9 k-points, 7 steps) to 5.0 min (40 atoms, 36 k-points, 7 steps) on 16 vCPUs, summing to 8.3 min.", "r²SCAN single point with band energies, 3 runs (cell with vacuum): from 52 s (60 atoms, 9 k-points, bands at 17 k-points) to 96 s (40 atoms, 72 k-points, bands at 20 k-points) on 16 vCPUs, summing to 3.8 min.", "r²SCAN single point with band energies, 2 runs (10 atoms, bands at 1 k-point): 6 s (48 k-points) and 7 s (36 k-points) on 4 vCPUs (AMD EPYC).", "HSE06 single point with band energies (10 atoms, 48 k-points, bands at 5 k-points): 17 s on 16 vCPUs (AMD EPYC).", "HSE06 single point, 3 runs (cell with vacuum): from 35 s (40 atoms, 4 k-points) to 99 s (30 atoms, 12 k-points) on 16 vCPUs, summing to 3.3 min.", "Together these used 12 vCPU-hours.", "These runs were for 5 cuts of its faces together."]}}